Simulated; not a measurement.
{"formula": "Cs3NaPt2(CN)8·3H2O", "space_group": "C2/c", "property": "refractive index and optical absorption", "method": {"name": "r²SCAN+rVV10 by independent particles, moved to HSE06's gap, without excitons, local fields, phonons or spin–orbit coupling", "program": "dft", "known_error": "In our tests on 54 crystals with direct gaps over 1.2 eV, it missed the refractive index measured below the gap by 3% on average, while Abbe numbers were about a quarter too high, and absorption near the edge was often only half the measured."}, "notes": ["If p, d or f levels of Pt form a band edge, spin–orbit coupling mixes them, which can shrink the spread between polarisations.", "If this gap lies between the filled and the empty d levels of Pt, excitations within that shell can absorb light far below it.", "The onsets share the error of HSE06's gap. We have no test on such crystals, and in our tests on nine compounds of Pd, Pt or Ir without moments, none an oxide, fluoride or chloride, HSE06 missed the measured gap by 0.3 eV on average, either way.", "Coordinates of k are in the reciprocal axes of the conventional cell.", "The remaining notes are on the crystal's structure and ground state.", "In our tests on compounds of Rh, Ir, Pd, Pt or Au with oxygen or a halogen, the gap in r²SCAN+rVV10 was typically 30 to 50% narrower than HSE06's, which may itself be too wide.", "With spin–orbit coupling a gap in r²SCAN+rVV10 is usually too narrow, so it needn't be nearer the real one than the gap without."], "caution": "Some of these results are doubtful; see the notes after them.", "values": {"refractive_index_at_long_wavelengths": 1.76, "electronic_permittivity": 3.1, "refractive_index_at_589_nm": 1.82, "refractive_index_at_589_nm_by_polarisation": {"along b": 1.78, "nearly perpendicular to the ab plane": 1.82, "at 9° from a": 1.85}, "birefringence_at_long_wavelengths": 0.13, "birefringence_at_589_nm": 0.067, "abbe_number": 14, "onset_of_direct_absorption_at_1_per_μm_eV": 3.17, "onset_above_band_gap_eV": 0.0, "onset_of_direct_absorption_at_10_per_μm_eV": 3.21, "direct_absorption_at_589_nm_per_μm": 0, "efficiency_of_an_ideal_solar_cell_0.5_μm_thick_by_direct_absorption_percent": 3.0}, "structure": {"cell": {"a": 17.391, "b": 6.99, "c": 18.188, "beta": 118.66}, "sites": [["Cs", "4e", 0, 0.6728, 0.25], ["Cs", "8f", 0.1118, 0.2657, 0.4826], ["Na", "4c", 0.25, 0.25, 0], ["Pt", "8f", 0.2348, 0.0181, 0.7427], ["C", "8f", 0.1096, 0.0297, 0.6574], ["C", "8f", 0.1414, 0.4786, 0.1696], ["C", "8f", 0.1973, 0.0171, 0.8295], ["C", "8f", 0.2264, 0.4858, 0.3431], ["O", "4e", 0, 0.2459, 0.25], ["O", "8f", 0.1157, 0.261, 0.9983], ["N", "8f", 0.0354, 0.0484, 0.6107], ["N", "8f", 0.069, 0.4729, 0.1164], ["N", "8f", 0.1734, 0.017, 0.8794], ["N", "8f", 0.2019, 0.4913, 0.3924], ["H", "8f", 0.0504, 0.1628, 0.2697], ["H", "8f", 0.0634, 0.191, 0.959], ["H", "8f", 0.103, 0.3016, 0.0423]], "relaxed_in": "r²SCAN+rVV10", "starting_structure": "a measured one from the Crystallography Open Database"}, "ground_state": {"method": "r²SCAN+rVV10", "program": "dft", "energy_above_hull_meV_per_atom": 98, "magnetic_order": "none"}, "notes_on_the_results": {"notes": ["Every transition is moved up by 0.84 eV, which makes the least direct gap 3.17 eV, as in HSE06. That is also its band gap.", "The transition across r²SCAN+rVV10's least direct gap, at the zone-boundary point k = (1, 0, −1), is allowed: its Kane energy 2|p|²/m is 1.95 eV, as a mean over polarisations. That is summed over the 2 transitions within about 0.03 eV of the lowest. Another strong transition lies only 0.08 eV higher, and isn't counted.", "Some polarisation reaches 1 per μm at 3.17 eV, and at 4.78 eV all of them do, a spread of 1.60 eV. The first polarisation lies along b and the last at 22° from c, 90° apart.", "Up to 10 eV, the mean ε₂, smoothed by 0.1 eV, has peaks of 1.9 at 3.3 eV, 1.2 at 5.0 eV and 5.1 at 8.6 eV.", "Sunlight (AM1.5G) offers 1.1 mA/cm² above the band gap of 3.17 eV, of which a film 500 nm thick on a mirror, with no reflection at its front, absorbs 1.1. With only the radiative loss of a perfect absorber with that gap, a film's efficiency would be 3.0%.", "Spin–orbit coupling, which is left out, narrows the least direct gap by 0.18 eV, and may move the onsets by as much.", "The remaining notes are on the crystal's structure and ground state.", "Its volume ends 5% smaller than in the measured structure from which it began.", "The ground state's band edges weren't searched for again with spin–orbit coupling, so its gap with that may be too wide."]}, "run_times": {"this_property": ["HSE06 single point with band energies (62 atoms, 9 k-points, bands at 3 k-points): 48 s on 32 vCPUs (AMD EPYC).", "r²SCAN+rVV10 single point with independent-particle optics (62 atoms, 25 k-points, 387 bands, k·p interpolation between the k-points): 70 s on 16 vCPUs (AMD EPYC).", "r²SCAN+rVV10 single point with independent-particle optics (62 atoms, 25 k-points, 1 k-point for the optics, 110 empty bands): 58 s on 16 vCPUs (AMD EPYC).", "Together these used 60 vCPU-minutes."]}}